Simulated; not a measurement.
{"series": "Responses to fields and strains: Hf0.5Zr0.5O2 with 4 X on cation sites, in a cell of 32 formula units, as a (001) film at -2% strain", "what_changes": "the element X", "about": "These values are gathered from the members' own records, and the series may have further members that aren't given here. A pair of members is compared in the methods that have both. The methods disagree on it if two put it in opposite orders, each by more than any stated margin, and it's otherwise too close to tell if one is within that margin. Signs are counted likewise. A percentage is null where the mean size is within the margin. Agreement between methods doesn't show that they're right.", "quantities": [{"quantity": "the polar phase's static permittivity normal to the film", "methods_and_checks": ["DFT, for one domain at 0 K, from structures that the learned potential PET-MAD proposed. Each functional has its own relaxations. Against measurements, the static permittivity of stress-free cells in r²SCAN+rVV10 had errors of −31 to +145% (8 values) in HfO2 and its alloys and −11 to +27% (6 values) in ZrO2 and its alloys."], "members": [{"member": "Ce", "r²SCAN+rVV10": 26.9, "r²SCAN": 27.3, "PBEsol": 28.1, "LDA": 27.3}, {"member": "Ti", "r²SCAN+rVV10": 26.5, "r²SCAN": 28.5, "PBEsol": 27.0, "LDA": 24.7}], "agreement": {"margin": 0.3, "all methods": {"on_each_member's_sign": {"agree": 2, "disagree": 0}, "on_each_pair's_order": {"agree": 0, "disagree": 1}}, "r²SCAN against r²SCAN+rVV10": {"on_each_member's_sign": {"agree": 2, "disagree": 0}, "on_each_pair's_order": {"agree": 0, "disagree": 1}, "mean_difference": 1.2, "mean_absolute_difference_as_percent_of_the_mean_size": 4.5, "mean_absolute_difference_in_changes_between_members_as_percent_of_their_mean_size": 400.0}, "PBEsol against r²SCAN+rVV10": {"on_each_member's_sign": {"agree": 2, "disagree": 0}, "on_each_pair's_order": {"agree": 1, "disagree": 0}, "mean_difference": 0.85, "mean_absolute_difference_as_percent_of_the_mean_size": 3.2, "mean_absolute_difference_in_changes_between_members_as_percent_of_their_mean_size": 175.0}, "LDA against r²SCAN+rVV10": {"on_each_member's_sign": {"agree": 2, "disagree": 0}, "on_each_pair's_order": {"agree": 1, "disagree": 0}, "mean_difference": -0.7, "mean_absolute_difference_as_percent_of_the_mean_size": 4.1, "mean_absolute_difference_in_changes_between_members_as_percent_of_their_mean_size": 550.0}}}, {"quantity": "the polar phase's e33, in C/m²", "methods_and_checks": ["DFT, for one domain at 0 K, from structures that the learned potential PET-MAD proposed. Each functional has its own relaxations. Signs are for an axis along the polarisation, as counted from the fluorite structure. This quantity wasn't checked against measurements in HfO2 or ZrO2."], "members": [{"member": "Ce", "r²SCAN+rVV10": -0.97, "r²SCAN": -0.75, "PBEsol": -0.85, "LDA": -1.05}, {"member": "Ti", "r²SCAN+rVV10": -0.89, "r²SCAN": -0.99, "PBEsol": -0.78, "LDA": -0.94}], "agreement": {"margin": 0.015, "all methods": {"on_each_member's_sign": {"agree": 2, "disagree": 0}, "on_each_pair's_order": {"agree": 0, "disagree": 1}}, "r²SCAN against r²SCAN+rVV10": {"on_each_member's_sign": {"agree": 2, "disagree": 0}, "on_each_pair's_order": {"agree": 0, "disagree": 1}, "mean_difference": 0.06, "mean_absolute_difference_as_percent_of_the_mean_size": 17.2, "mean_absolute_difference_in_changes_between_members_as_percent_of_their_mean_size": 400.0}, "PBEsol against r²SCAN+rVV10": {"on_each_member's_sign": {"agree": 2, "disagree": 0}, "on_each_pair's_order": {"agree": 1, "disagree": 0}, "mean_difference": 0.115, "mean_absolute_difference_as_percent_of_the_mean_size": 12.4, "mean_absolute_difference_in_changes_between_members_as_percent_of_their_mean_size": 12.5}, "LDA against r²SCAN+rVV10": {"on_each_member's_sign": {"agree": 2, "disagree": 0}, "on_each_pair's_order": {"agree": 1, "disagree": 0}, "mean_difference": -0.065, "mean_absolute_difference_as_percent_of_the_mean_size": 7.0, "mean_absolute_difference_in_changes_between_members_as_percent_of_their_mean_size": 37.5}}}, {"quantity": "the polar phase's d33 with its plane clamped, in pm/V", "methods_and_checks": ["DFT, for one domain at 0 K, from structures that the learned potential PET-MAD proposed. Each functional has its own relaxations. Signs are for an axis along the polarisation, as counted from the fluorite structure. This quantity wasn't checked against measurements in HfO2 or ZrO2."], "members": [{"member": "Ce", "r²SCAN+rVV10": -2.38, "r²SCAN": -1.83, "PBEsol": -2.12, "LDA": -2.5}, {"member": "Ti", "r²SCAN+rVV10": -2.18, "r²SCAN": -2.47, "PBEsol": -1.98, "LDA": -2.26}], "agreement": {"margin": 0.05, "all methods": {"on_each_member's_sign": {"agree": 2, "disagree": 0}, "on_each_pair's_order": {"agree": 0, "disagree": 1}}, "r²SCAN against r²SCAN+rVV10": {"on_each_member's_sign": {"agree": 2, "disagree": 0}, "on_each_pair's_order": {"agree": 0, "disagree": 1}, "mean_difference": 0.13, "mean_absolute_difference_as_percent_of_the_mean_size": 18.4, "mean_absolute_difference_in_changes_between_members_as_percent_of_their_mean_size": 420.0}, "PBEsol against r²SCAN+rVV10": {"on_each_member's_sign": {"agree": 2, "disagree": 0}, "on_each_pair's_order": {"agree": 1, "disagree": 0}, "mean_difference": 0.23, "mean_absolute_difference_as_percent_of_the_mean_size": 10.1, "mean_absolute_difference_in_changes_between_members_as_percent_of_their_mean_size": 30.0}, "LDA against r²SCAN+rVV10": {"on_each_member's_sign": {"agree": 2, "disagree": 0}, "on_each_pair's_order": {"agree": 1, "disagree": 0}, "mean_difference": -0.1, "mean_absolute_difference_as_percent_of_the_mean_size": 4.4, "mean_absolute_difference_in_changes_between_members_as_percent_of_their_mean_size": 20.0}}}, {"quantity": "the tetragonal phase's static permittivity normal to the film, with its fourfold axis along the film's normal", "methods_and_checks": ["DFT, for one domain at 0 K, from structures that the learned potential PET-MAD proposed. Each functional has its own relaxations. Against measurements, the static permittivity of stress-free cells in r²SCAN+rVV10 had errors of −31 to +145% (8 values) in HfO2 and its alloys and −11 to +27% (6 values) in ZrO2 and its alloys."], "members": [{"member": "Ce", "note": "In r²SCAN the tetragonal cell has distorted with the cell's own period, and only 21% of the Hf and Zr that could have eight bonds keep them. That can halve its permittivity. The other methods are in a less distorted form.", "r²SCAN+rVV10": 20.6, "r²SCAN": 20.7, "PBEsol": 22.3, "LDA": 22.7}, {"member": "Ti", "note": "In every method the tetragonal cell has distorted with the cell's own period, and only 29 to 39% of the Hf and Zr that could have eight bonds keep them. That can halve its permittivity.", "r²SCAN+rVV10": 19.7, "r²SCAN": 19.6, "PBEsol": 21.1, "LDA": 20.8}], "agreement": {"margin": 0.2, "all methods": {"on_each_member's_sign": {"agree": 2, "disagree": 0}, "on_each_pair's_order": {"agree": 1, "disagree": 0}}, "r²SCAN against r²SCAN+rVV10": {"on_each_member's_sign": {"agree": 2, "disagree": 0}, "on_each_pair's_order": {"agree": 1, "disagree": 0}, "mean_difference": 0.0, "mean_absolute_difference_as_percent_of_the_mean_size": 0.5, "mean_absolute_difference_in_changes_between_members_as_percent_of_their_mean_size": 22.2}, "PBEsol against r²SCAN+rVV10": {"on_each_member's_sign": {"agree": 2, "disagree": 0}, "on_each_pair's_order": {"agree": 1, "disagree": 0}, "mean_difference": 1.55, "mean_absolute_difference_as_percent_of_the_mean_size": 7.7, "mean_absolute_difference_in_changes_between_members_as_percent_of_their_mean_size": 33.3}, "LDA against r²SCAN+rVV10": {"on_each_member's_sign": {"agree": 2, "disagree": 0}, "on_each_pair's_order": {"agree": 1, "disagree": 0}, "mean_difference": 1.6, "mean_absolute_difference_as_percent_of_the_mean_size": 7.9, "mean_absolute_difference_in_changes_between_members_as_percent_of_their_mean_size": 111.1}}}, {"quantity": "the monoclinic phase's static permittivity normal to the film, with its long axis (when stress-free) along the film's normal and its twofold axis in the film's plane", "methods_and_checks": ["DFT, for one domain at 0 K, from structures that the learned potential PET-MAD proposed. Each functional has its own relaxations. Against measurements, the static permittivity of stress-free cells in r²SCAN+rVV10 had errors of −31 to +145% (8 values) in HfO2 and its alloys and −11 to +27% (6 values) in ZrO2 and its alloys."], "members": [{"member": "Ce", "note": "In every method the monoclinic cell lies 38 to 41% of the way from the pure phase to the tetragonal phase, so its permittivity can be far from an undistorted one's.", "r²SCAN+rVV10": 18.6, "r²SCAN": 18.9, "PBEsol": 19.5, "LDA": 18.8}, {"member": "Ti", "r²SCAN+rVV10": 16.3, "r²SCAN": 16.6, "PBEsol": 16.8, "LDA": 15.9}], "agreement": {"margin": 0.2, "all methods": {"on_each_member's_sign": {"agree": 2, "disagree": 0}, "on_each_pair's_order": {"agree": 1, "disagree": 0}}, "r²SCAN against r²SCAN+rVV10": {"on_each_member's_sign": {"agree": 2, "disagree": 0}, "on_each_pair's_order": {"agree": 1, "disagree": 0}, "mean_difference": 0.3, "mean_absolute_difference_as_percent_of_the_mean_size": 1.7, "mean_absolute_difference_in_changes_between_members_as_percent_of_their_mean_size": 0.0}, "PBEsol against r²SCAN+rVV10": {"on_each_member's_sign": {"agree": 2, "disagree": 0}, "on_each_pair's_order": {"agree": 1, "disagree": 0}, "mean_difference": 0.7, "mean_absolute_difference_as_percent_of_the_mean_size": 4.0, "mean_absolute_difference_in_changes_between_members_as_percent_of_their_mean_size": 17.4}, "LDA against r²SCAN+rVV10": {"on_each_member's_sign": {"agree": 2, "disagree": 0}, "on_each_pair's_order": {"agree": 1, "disagree": 0}, "mean_difference": -0.1, "mean_absolute_difference_as_percent_of_the_mean_size": 1.7, "mean_absolute_difference_in_changes_between_members_as_percent_of_their_mean_size": 26.1}}}]}